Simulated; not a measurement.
{"formula": "Sc2RuAl3", "space_group": "P6_3/mmc", "property": "phonon spectrum", "method": {"name": "harmonic phonons by finite displacements in r²SCAN", "program": "The DFT code for the forces and phonopy 4.13 for the interpolation, with our own scripts for the force constants and sums", "known_error": "In our tests on crystals that r²SCAN makes magnetic metals, the highest optical frequency at Γ, without any longitudinal shift, was typically 4% from the measured one and at worst 19% (12 crystals), but it gave a stable ferromagnet (hcp Co) a large imaginary mode in two programs."}, "notes": ["The force constants are from frozen waves at 4 distinct wavevectors, on a superlattice that is at least 10 Å across.", "The electrons are smeared by 0.15 eV, which weakens any anomaly that comes from the Fermi surface.", "The sums over the modes are given whether or not the crystal survives to each temperature, and leave out anharmonicity, thermal expansion, the electrons' part and the spins' part.", "The k-points can move a metal's low modes far: in our tests a denser mesh raised one by half in one metal, and made a large imaginary one real in another.", "The spectrum is that of this magnetic state, and weak moments that the real metal lacks could hide an instability.", "An instability that the Fermi surface causes between the calculated wavevectors could be missed, as could a weak one to a uniform strain.", "The Debye temperature is that of a Debye spectrum with the same mean frequency, and can lie far from the usual one, which rests on the sound waves.", "The dispersion's lines are in the reciprocal axes of the conventional cell, and run from Γ up to the wave that doubles the primitive cell. A point with * is interpolated, which is least sure for the lowest branches, and can make a real mode imaginary."], "caution": "The crystal's structure or ground state is in some doubt; see the notes after the results.", "values": {"has_imaginary_modes": false, "highest_frequency_cm-1": 477, "optical_frequencies_at_gamma_cm-1": [125, 125, 133, 133, 140, 140, 164, 164, 191, 194, 194, 195, 200, 200, 204, 215, 219, 219, 220, 220, 238, 267, 267, 279, 279, 285, 317, 346, 346, 353, 353, 469, 477], "frequencies_at_zone_boundary_cm-1": {"M": [80, 83, 101, 115, 121, 137, 139, 147, 153, 170, 180, 181, 183, 190, 190, 197, 199, 204, 212, 218, 243, 254, 266, 267, 277, 279, 279, 287, 310, 310, 313, 315, 355, 363, 427, 434], "A": [86, 86, 86, 86, 129, 129, 129, 129, 134, 134, 189, 189, 189, 189, 192, 192, 204, 204, 218, 218, 218, 218, 218, 218, 275, 275, 275, 275, 306, 306, 349, 349, 349, 349, 471, 471], "L": [94, 94, 108, 108, 130, 130, 147, 147, 166, 166, 175, 175, 185, 185, 197, 197, 199, 199, 208, 208, 257, 257, 260, 260, 281, 281, 281, 281, 313, 313, 314, 314, 358, 358, 430, 430]}, "dispersion_cm-1": {"(ζ, 0, 0)": {"ζ = 0": [0, 0, 0, 126, 126, 133, 133, 140, 140, 164, 164, 191, 194, 194, 195, 200, 200, 204, 215, 219, 219, 220, 220, 238, 267, 267, 279, 279, 285, 317, 346, 346, 353, 353, 469, 477], "ζ = 1/4*": [71, 81, 93, 112, 123, 126, 137, 138, 145, 169, 173, 180, 187, 195, 196, 199, 199, 200, 211, 223, 226, 235, 242, 247, 267, 273, 277, 283, 300, 314, 334, 338, 351, 355, 452, 457], "ζ = 1/2": [80, 83, 101, 115, 121, 137, 139, 147, 153, 170, 180, 181, 183, 190, 190, 197, 199, 204, 212, 218, 243, 254, 266, 267, 277, 279, 279, 287, 310, 310, 313, 315, 355, 363, 427, 434]}, "(ζ, ζ, 0)": {"ζ = 0": [0, 0, 0, 126, 126, 133, 133, 140, 140, 164, 164, 191, 194, 194, 195, 200, 200, 204, 215, 219, 219, 220, 220, 238, 267, 267, 279, 279, 285, 317, 346, 346, 353, 353, 469, 477], "ζ = 1/3*": [94, 94, 98, 98, 116, 140, 148, 157, 157, 165, 165, 183, 183, 190, 200, 203, 206, 206, 225, 226, 242, 242, 268, 268, 273, 273, 284, 284, 300, 300, 309, 313, 384, 384, 409, 414], "ζ = 1/2": [80, 83, 101, 115, 121, 137, 139, 147, 153, 170, 180, 181, 183, 190, 190, 197, 199, 204, 212, 218, 243, 254, 266, 267, 277, 279, 279, 287, 310, 310, 313, 315, 355, 363, 427, 434]}, "(0, 0, ζ)": {"ζ = 0": [0, 0, 0, 126, 126, 133, 133, 140, 140, 164, 164, 191, 194, 194, 195, 200, 200, 204, 215, 219, 219, 220, 220, 238, 267, 267, 279, 279, 285, 317, 346, 346, 353, 353, 469, 477], "ζ = 1/4*": [45, 45, 71, 120, 120, 128, 128, 131, 131, 176, 176, 181, 191, 193, 198, 198, 199, 202, 212, 218, 218, 220, 220, 232, 270, 270, 278, 278, 293, 314, 347, 347, 352, 352, 469, 475], "ζ = 1/2": [86, 86, 86, 86, 129, 129, 129, 129, 134, 134, 189, 189, 189, 189, 192, 192, 204, 204, 218, 218, 218, 218, 218, 218, 275, 275, 275, 275, 306, 306, 349, 349, 349, 349, 471, 471]}}, "density_of_states": {"bin_width_cm-1": 25, "percent_of_modes": [0, 0, 1, 6, 7, 8, 7, 18, 10, 6, 7, 9, 9, 3, 5, 0, 1, 3, 2, 0]}, "mean_frequency_cm-1": 227, "mean_frequency_by_element_cm-1": {"Sc": 181, "Ru": 144, "Al": 284}, "debye_temperature_of_the_mean_frequency_K": 435, "widest_gap_cm-1": 25, "branch_groups": [{"branches": 34, "range_cm-1": [0, 384], "kinetic_energy_percent": {"Al": 47, "Sc": 35, "Ru": 18}}, {"branches": 2, "range_cm-1": [409, 477], "kinetic_energy_percent": {"Al": 99}}], "zero_point_energy_meV_per_atom": 42.1, "vibrational_free_energy_meV_per_atom": {"50 K": 42, "100 K": 40, "200 K": 27, "298 K": 5, "600 K": -106, "1000 K": -311}, "vibrational_entropy_J_per_K_mol_atoms": {"50 K": 1.3, "100 K": 6.6, "200 K": 17.8, "298 K": 26.2, "600 K": 42.7, "1000 K": 55.2}, "isochoric_heat_capacity_J_per_K_mol_atoms": {"50 K": 3.8, "100 K": 11.9, "200 K": 19.8, "298 K": 22.3, "600 K": 24.3, "1000 K": 24.7}, "isochoric_specific_heat_at_298_K_J_per_g_K": 0.493, "mean_on_site_force_constant_N_per_m": {"Sc": 93, "Ru": 147, "Al": 139}, "rms_displacement_along_one_axis_at_298_K_Å": {"Sc": 0.081, "Ru": 0.073, "Al": 0.074}, "rms_displacement_along_one_axis_at_0_K_Å": {"Sc": 0.047, "Ru": 0.037, "Al": 0.05}, "rms_displacement_by_axis_at_298_K_Å": {"Sc": {"c": 0.074, "perpendicular to c": 0.085}, "Ru": {"c": 0.053, "perpendicular to c": 0.082}, "Al": {"c": 0.076, "perpendicular to c": 0.073}}}, "structure": {"cell": {"a": 5.281, "c": 8.528}, "sites": [["Sc", "4f", "1/3", "2/3", 0.0546], ["Ru", "2a", 0, 0, 0], ["Al", "6h", 0.8353, 0.6706, 0.25]], "relaxed_in": "r²SCAN", "starting_structure": "a calculated one from the Materials Project"}, "ground_state": {"method": "r²SCAN", "program": "dft", "energy_above_hull_meV_per_atom": 0, "magnetic_order": "ferromagnetic", "kind_of_order_is_decided_in_this_method": false}, "notes_on_the_results": {"notes": ["The zone's boundary is listed only where a wave doubles the cell. The softest mode there has 91% of its kinetic energy on Ru, and moves the atoms mostly perpendicular to c. Ru moves furthest.", "The forces are those of its calculated ferromagnetic order at 0 K.", "The remaining notes are on the crystal's structure and ground state.", "The magnetic order is undecided, since the lowest states are too close to rank with confidence. DFT often gives a metal weak moments that the real one lacks, so this one's may not be real."]}, "run_times": {"this_property": ["r²SCAN single point, 23 runs (spin-polarised): from 22 s (12 atoms, 600 k-points) to 8.8 min (24 atoms, 300 k-points) on 16 vCPUs (AMD EPYC), summing to 2.1 h.", "phonopy, phonon spectrum and thermal properties from given force constants (12 atoms): 2 s on 4 vCPUs (AMD EPYC).", "phonopy, phonon density of states from given force constants (12 atoms): 2 s on 4 vCPUs (AMD EPYC).", "phonopy, phonon dispersion from given force constants (12 atoms): 2 s on 4 vCPUs (AMD EPYC).", "Together these used 34 vCPU-hours."]}}